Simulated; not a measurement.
{"material": "amorphous Ge₂₂Sb₁₂Se₆₆", "family": "selector and phase-change alloys", "design": {"base": "Se", "second": "Sb", "second_percent": 12, "third": "Ge", "third_percent": 22, "fourth": null, "fourth_percent": 0}, "nominal_atomic_percent": {"Ge": 22.0, "Sb": 12.0, "Se": 66.0}, "method": "One cell of this glass, which learned potentials quenched from the melt and DFT then relaxed. One cell's values scatter about the glass's. The melts were cooled under a load, which was chosen to bring six trial glasses near their measured densities. So fast a quench leaves more disorder than a real glass has, and the composition may really crystallise or unmix. VASP then calculated the cells in r²SCAN+rVV10 at one k-point, without spin. A cell counts as relaxed if no force is over 0.15 eV/Å. A learned potential proposes how the ions follow a strain or a field, and directions in which it slides are pinned. That can leave one cell's modulus a fifth too high. The moduli are Voigt's averages, an upper bound. Neighbours are counted within 0.4 Å of the sum of their covalent radii but not across four-membered rings, and their means are over the atoms. The mean bond length averages each kind of bond's median. The formation energy is from the elements' crystals and molecules, whose runs had their own cutoff and k-meshes, with no correction. The electrons' responses are plain r²SCAN's. The spectrum is of independent electrons on a finer mesh, with the empty bands raised by HSE06's shift. Tauc's line is fitted where α is 100,000 to 400,000 per cm. The index is at 1550 nm, from that spectrum alone. The index leaves out the defects' absorption, below the Tauc gap or under 0.25 eV in r²SCAN. A nearly gapless cell's index can be a fifth from the others'.", "check_against_measurements": {"summary": "Against measurements on chalcogenide films and glasses, this method's mean error, and its root-mean-square error in a change, were: density 3% low and 4% (32 cases, and 1 with no value); Young's modulus 14% low and 20% (32 cases); index 7% high and 11% (18 cases); dielectric constant κ 4% high and 24% (8 cases, and 2 with no value); Tauc gap 22% low and 29% (27 cases). Over amorphous materials of all sorts, they were 1% high and 2% for 50 bond lengths, and 1% high and 13% for 53 coordination numbers. Between like materials the Tauc gap did no better than predicting no change. There were too few cases to judge dielectric constant κ. No formation energy or thermal conductivity was compared.", "properties": {"density": {"bar": "met", "least_change_taken_as_resolved": "10%"}, "Young's modulus": {"bar": "missed, with an error in a change of 20%, against a bar of 13% and 44% for predicting no change", "least_change_taken_as_resolved": "22%"}, "refractive index": {"bar": "missed, with an error in a change of 11%, against a bar of 3.5% and 22% for predicting no change", "least_change_taken_as_resolved": "13%"}, "mean bond length": {"bar": "missed, with an error in a change of 2.7% among films, against a bar of 2% and 22% for predicting no change", "least_change_taken_as_resolved": "4%"}, "mean coordination number": {"bar": "missed, with an error in a change of 13% (15% among films), against a bar of 10% and 69% for predicting no change", "least_change_taken_as_resolved": "17%"}}, "failed": {"Tauc gap, between like materials": "an error in a change of 29%, against a bar of 9% and 24% for predicting no change"}}, "atoms_in_the_cell": {"Ge": 22, "Sb": 12, "Se": 66}, "density_g_per_cm3": 4.398, "youngs_modulus_gpa": 13.416, "mean_coordination": 2.58, "mean_bond_length_angstrom": 2.449, "formation_energy_ev_per_atom": -0.211, "static_dielectric_constant": 12.506, "refractive_index": 2.576, "tauc_gap_ev": 1.868, "bulk_modulus_gpa": 12.357, "shear_modulus_gpa": 5.086, "electronic_dielectric_constant": 6.496, "hse06_gap_between_levels_at_gamma_ev": 1.89, "failures": [], "structure_from_the_learned_potential": {"cubic_cell_side_angstrom": 14.585, "positions_angstrom": {"Ge": [[2.805, 5.738, 2.182], [5.574, 8.022, 7.229], [8.896, 12.626, 5.275], [12.413, 7.461, 2.573], [9.449, 8.363, 12.36], [0.479, 0.126, 4.522], [0.491, 9.493, 6.942], [11.62, 1.057, 9.857], [1.161, 8.99, 1.984], [9.626, 10.584, 14.421], [5.084, 5.533, 13.999], [6.253, 3.158, 8.646], [5.058, 3.035, 1.911], [12.42, 10.45, 8.181], [1.086, 1.942, 7.489], [1.61, 11.95, 3.977], [2.239, 12.301, 12.145], [14.576, 6.443, 14.39], [12.177, 7.193, 10.122], [11.376, 1.97, 13.381], [8.805, 12.962, 1.67], [8.486, 2.166, 11.252]], "Sb": [[7.597, 1.396, 3.341], [9.688, 1.365, 6.475], [14.138, 14.398, 12.542], [3.251, 1.596, 10.009], [11.32, 6.988, 5.624], [0.66, 5.472, 8.567], [13.306, 0.801, 1.527], [7.032, 5.589, 5.414], [6.264, 6.367, 10.961], [3.905, 10.818, 9.14], [5.312, 10.885, 12.687], [7.996, 10.873, 8.013]], "Se": [[9.858, 4.797, 6.07], [5.309, 0.727, 2.287], [7.909, 12.246, 14.148], [9.512, 0.196, 10.438], [0.719, 4.012, 6.38], [1.883, 7.397, 3.574], [4.362, 8.157, 9.244], [3.976, 12.923, 13.643], [3.484, 3.88, 3.499], [13.181, 5.915, 4.197], [1.326, 8.394, 14.302], [12.986, 13.659, 9.759], [8.819, 8.37, 0.085], [7.32, 12.534, 3.472], [2.476, 10.952, 2.017], [6.321, 1.309, 11.664], [4.383, 4.192, 9.556], [5.791, 10.352, 6.671], [11.75, 2.201, 7.813], [12.96, 9.881, 5.937], [10.404, 3.046, 4.601], [7.635, 13.327, 7.162], [14.585, 10.376, 9.139], [14.397, 0.085, 6.768], [4.022, 6.712, 12.279], [10.719, 14.081, 4.941], [9.288, 0.651, 1.492], [6.106, 0.81, 9.375], [0.005, 5.679, 12.142], [6.402, 3.153, 6.278], [8.348, 3.88, 9.604], [12.281, 6.734, 0.33], [0.693, 2.399, 9.761], [4.596, 6.668, 5.631], [0.112, 11.919, 13.098], [10.254, 7.903, 3.39], [2.204, 13.393, 10.093], [4.795, 6.778, 1.391], [9.594, 10.471, 5.934], [12.455, 2.681, 11.391], [7.695, 6.994, 7.564], [10.798, 10.336, 12.388], [9.2, 2.889, 13.368], [11.386, 12.567, 8.308], [10.623, 6.351, 11.728], [7.259, 3.82, 2.386], [1.389, 7.339, 6.85], [3.313, 1.126, 7.474], [12.258, 3.055, 0.689], [10.883, 8.946, 9.172], [13.966, 12.737, 3.729], [14.494, 2.131, 3.459], [1.068, 4.677, 0.932], [7.314, 5.499, 13.258], [0.799, 0.898, 14.566], [4.355, 3.287, 14.256], [7.532, 8.768, 11.047], [10.72, 11.556, 1.706], [13.537, 9.583, 2.607], [2.73, 14.019, 4.152], [2.254, 10.723, 5.936], [2.93, 10.041, 11.613], [14.32, 7.769, 11.046], [5.933, 11.949, 10.356], [12.606, 5.511, 8.515], [11.722, 14.198, 13.566]]}}, "structure_relaxed_by_dft": {"cubic_cell_side_angstrom": 14.617, "positions_angstrom": {"Ge": [[2.839, 5.728, 2.153], [5.568, 8.05, 7.249], [8.918, 12.673, 5.295], [12.471, 7.453, 2.628], [9.456, 8.376, 12.349], [0.444, 0.124, 4.546], [0.441, 9.498, 6.97], [11.633, 1.025, 9.901], [1.17, 8.973, 2.003], [9.647, 10.617, 14.438], [5.132, 5.565, 13.998], [6.268, 3.192, 8.675], [5.114, 3.038, 1.913], [12.388, 10.489, 8.201], [1.072, 1.949, 7.508], [1.585, 11.956, 3.99], [2.245, 12.322, 12.221], [0.019, 6.444, 14.41], [12.199, 7.244, 10.135], [11.395, 1.913, 13.415], [8.86, 13.037, 1.669], [8.494, 2.185, 11.272]], "Sb": [[7.631, 1.384, 3.404], [9.746, 1.35, 6.519], [14.173, 14.386, 12.507], [3.268, 1.606, 10.036], [11.292, 6.999, 5.684], [0.682, 5.492, 8.61], [13.418, 0.775, 1.466], [7.028, 5.584, 5.419], [6.267, 6.385, 10.933], [3.947, 10.9, 9.147], [5.352, 10.894, 12.691], [7.963, 10.928, 8.047]], "Se": [[9.832, 4.795, 6.14], [5.362, 0.729, 2.275], [7.953, 12.319, 14.185], [9.506, 0.2, 10.463], [0.742, 4.04, 6.422], [1.869, 7.342, 3.572], [4.386, 8.257, 9.291], [4.029, 12.909, 13.693], [3.515, 3.878, 3.487], [13.205, 5.936, 4.305], [1.353, 8.393, 14.342], [12.971, 13.637, 9.782], [8.824, 8.402, 0.047], [7.357, 12.597, 3.471], [2.455, 10.962, 2.028], [6.334, 1.31, 11.658], [4.405, 4.233, 9.601], [5.779, 10.385, 6.676], [11.761, 2.223, 7.889], [12.934, 9.884, 5.966], [10.363, 3.055, 4.632], [7.625, 13.381, 7.16], [14.563, 10.43, 9.149], [14.376, 0.107, 6.786], [4.037, 6.74, 12.29], [10.75, 14.114, 4.936], [9.351, 0.696, 1.551], [6.116, 0.839, 9.358], [14.616, 5.723, 12.143], [6.445, 3.146, 6.309], [8.353, 3.932, 9.637], [12.354, 6.731, 0.379], [0.704, 2.41, 9.781], [4.57, 6.644, 5.704], [0.122, 11.927, 13.171], [10.298, 7.915, 3.406], [2.112, 13.487, 10.219], [4.837, 6.777, 1.384], [9.584, 10.514, 5.972], [12.489, 2.637, 11.431], [7.714, 7.04, 7.529], [10.777, 10.378, 12.371], [9.231, 2.854, 13.398], [11.332, 12.601, 8.317], [10.647, 6.369, 11.726], [7.301, 3.818, 2.453], [1.405, 7.382, 6.897], [3.299, 1.11, 7.509], [12.337, 3.022, 0.657], [10.863, 8.987, 9.206], [13.971, 12.744, 3.779], [14.523, 2.114, 3.438], [1.147, 4.661, 0.854], [7.348, 5.508, 13.213], [0.844, 0.918, 14.477], [4.451, 3.299, 14.274], [7.547, 8.796, 11.026], [10.753, 11.596, 1.696], [13.588, 9.581, 2.628], [2.702, 14.029, 4.181], [2.236, 10.568, 5.842], [2.98, 10.084, 11.622], [14.353, 7.82, 11.056], [5.946, 12.05, 10.371], [12.655, 5.578, 8.509], [11.765, 14.184, 13.607]]}}, "run_times": ["melt and quench on a learned NEP in LAMMPS, and an anneal on PET-MAD-S 1.6, 6 runs (100 atoms): 985 to 1,060 s each on 4 vCPUs (AMD EPYC).", "r²SCAN+rVV10 relaxation in VASP, 6 runs (100 atoms): 434 to 965 s each on 16 vCPUs (AMD EPYC).", "r²SCAN response to a field in VASP, 3 runs (100 atoms): 1,310 to 2,945 s each on 16 vCPUs (AMD EPYC, Intel Xeon).", "r²SCAN+rVV10 force constants in VASP, 3 runs (100 atoms): 509 to 979 s each on 16 vCPUs (AMD EPYC).", "r²SCAN+rVV10 elastic constants in VASP, 5 runs (100 atoms): 884 to 2,515 s each on 16 vCPUs (AMD EPYC, Intel Xeon).", "HSE06 levels in VASP, 4 runs (100 atoms): 194 to 315 s each on 16 vCPUs (AMD EPYC).", "r²SCAN optical spectrum in VASP, 4 runs (100 atoms): 426 to 662 s each on 16 vCPUs (AMD EPYC, Intel Xeon).", "r²SCAN+rVV10 elastic constants in VASP, with no result: 1,836 s on 16 vCPUs (AMD EPYC).", "r²SCAN response to a field in VASP, with no result: 8,294 s on 16 vCPUs (AMD EPYC)."]}